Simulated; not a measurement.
{"material": "NiAl on diamond(111)", "family": "contacts to diamond", "design": {"semiconductor": "diamond", "face": "(111)", "contact": "NiAl", "termination": null}, "name": "NiAl on diamond(111)", "semiconductor": "diamond", "semiconductor_face": "(111)", "contact": "NiAl", "contact_structure": "CsCl type", "contact_space_group": "Pm-3m", "spin": "none, so any magnetic order is left out", "terminating_element": null, "segregated_element": null, "method": "Periodic cells of alternating semiconductor and contact, each with two interfaces and its own orientation of the contact, which takes the strain. The learned potential PET-MAD chose each cell's endings and arrangement. Our DFT code then relaxed all but the semiconductor's middle in r²SCAN (PAW, 480 eV). A barrier joins r²SCAN's Fermi level to the bulk's HSE06 band edges through the electrostatic potential in that middle, with spin–orbit coupling in the valence edge. It and the interface energy are means of the cell's two interfaces. The interface energy is against the bulk semiconductor and the strained contact, whose strain energy is the learned potential's, at the chemical potentials given, which are in the middle of any range that is left free, and against the pure element for any added atoms. That with no reservoir has each cell at the potentials that favour it least, of those that the two crystals allow. A relaxation has settled once its forces are under 0.12 eV/Å and the next step promises under 0.03 eV, or once they are under 0.35 eV/Å and two steps have gained under 0.03 eV.", "check_against_measurements": {"summary": "This method failed its comparison with measurements on such contacts. Against published hole barriers of 38 contacts on bare or terminated diamond, it was 0.62 eV off (root mean square), and 0.31 eV too high on average. The difference between two contacts or terminations was 0.66 eV off, which ties with the 0.67 eV of predicting none. Compounds and interface energies are unchecked. That comparison came before terminated faces were made to keep their order, and a rerun of most of those cases was no better. The calculated gap is 5.30 eV, against a measured 5.47 (as quoted by Baumann and Nemanich, Journal of Applied Physics 83, 2072, 1998). So these values are this method's, and aren't known to be a real contact's.", "properties": {}}, "notes": ["every interface is clean and at 0 K; the search lets the outer 3 to 4 Å of each crystal mix, which for a reactive metal can take up most or all of the contact, as that may be only 11 Å thick", "the search is short and can miss the lowest arrangement, and the barriers have no image lowering or band bending", "the k-mesh is shifted to leave out the zone's centre, so states at a band's very edge aren't sampled; a negative barrier means that the Fermi level lies in the band, and its size is rough", "VASP supplied the band edges' small steps from the k-mesh to the true extrema, and the spin–orbit shift"], "electron_barrier_eV": 4.22, "hole_barrier_eV": 1.07, "hse06_band_gap_eV": 5.3, "interface_energy_J_per_m2": 3.88, "interface_energy_with_no_reservoir_J_per_m2": 4.02, "values_are": "means over the cells", "cells_without_a_result": 0, "barrier_standard_error_eV": 0.1, "barrier_standard_error_is": "from these cells' scatter", "chemical_potentials_against_the_elements_eV": {"C": 0.0, "Ni": -0.68, "Al": -0.68}, "cells": [{"contact_face": "(111)", "contact_strains_percent": [-5.0, -5.0], "area_angstrom2": 38.4, "formula": "C126Al21Ni20", "electron_barrier_eV": 4.12, "hole_barrier_eV": 1.17, "interface_energy_J_per_m2": 3.85, "k_mesh": [6, 6, 1], "largest_force_eV_per_angstrom": 0.33, "relaxation_settled": true, "thickest_mixed_layer_angstrom": 0.0, "contact_atoms": 41, "contact_atoms_over_3.6_angstrom_from_the_semiconductors": 27, "structure_from_the_learned_potential": {"lattice_angstrom": [[-1.259, 6.541, 0.0], [-5.035, -4.361, 0.0], [1.68, -1.45, 31.371]], "species": ["Al", "Al", "Al", "Ni", "Ni", "Ni", "Al", "Al", "Al", "Ni", "C", "C", "C", "C", "C", "C", "C", "C", "C", "C", "C", "C", "C", "C", "C", "C", "C", "C", "C", "C", "C", "C", "C", "C", "C", "C", "C", "C", "C", "C", "C", "C", "C", "C", "C", "C", "C", "C", "C", "C", "C", "C", "C", "C", "C", "C", "C", "C", "C", "C", "C", "C", "C", "C", "C", "C", "C", "C", "C", "C", "C", "C", "C", "C", "C", "C", "C", "C", "C", "C", "C", "C", "C", "C", "C", "C", "C", "C", "C", "C", "C", "C", "C", "C", "C", "C", "C", "C", "C", "C", "C", "C", "C", "C", "C", "C", "C", "C", "C", "C", "C", "C", "C", "C", "C", "C", "C", "C", "C", "C", "C", "C", "C", "C", "C", "C", "C", "C", "C", "C", "C", "C", "C", "C", "C", "C", "Ni", "Al", "Al", "Al", "Ni", "Ni", "Ni", "Al", "Al", "Al", "Ni", "Ni", "Ni", "Al", "Al", "Al", "Ni", "Ni", "Ni", "Al", "Al", "Al", "Ni", "Ni", "Ni", "Al", "Al", "Al", "Ni", "Ni", "Ni"], "cartesian_positions_angstrom": [[-3.779, -0.734, -12.425], [-2.522, 2.896, -12.204], [-6.292, 2.17, -12.163], [-5.371, -2.12, -11.556], [-4.179, 1.333, -11.547], [-1.784, -1.423, -11.557], [-4.495, 3.438, -10.373], [-1.99, 0.915, -10.377], [-1.07, 4.332, -10.37], [-3.775, -0.732, -10.021], [-5.021, 2.89, -8.494], [-1.263, 0.732, -8.5], [-1.26, 5.063, -8.488], [-2.514, 2.896, -8.456], [-5.007, -1.438, -8.432], [-2.55, -1.456, -8.434], [-3.764, 0.683, -8.433], [-5.024, -2.916, -8.039], [-5.032, 1.43, -8.038], [-1.262, -0.731, -8.042], [-3.77, 3.618, -7.995], [-2.514, 1.449, -7.997], [-1.262, 3.619, -7.99], [-3.772, -0.735, -7.916], [-5.033, -2.911, -6.429], [-5.036, 1.444, -6.43], [-1.265, -0.738, -6.427], [-3.774, 3.627, -6.407], [-2.52, 1.439, -6.41], [-1.256, 3.622, -6.405], [-3.777, -0.735, -6.365], [-0.004, -0.007, -5.93], [-2.517, 4.351, -5.922], [-1.257, 2.168, -5.914], [-3.774, -2.194, -5.901], [-3.776, 2.168, -5.916], [-5.037, -0.006, -5.902], [-2.514, -0.009, -5.9], [-6.295, 2.18, -4.375], [-3.78, -2.187, -4.358], [-2.52, 4.359, -4.368], [-5.036, -0.006, -4.361], [-1.259, 2.176, -4.364], [-3.782, 2.175, -4.361], [-2.516, -0.003, -4.361], [-5.039, -1.46, -3.85], [-1.256, 5.088, -3.852], [-3.777, 0.719, -3.85], [-5.041, 2.904, -3.852], [-1.258, 0.721, -3.857], [-2.518, 2.901, -3.85], [-2.523, -1.456, -3.849], [-5.036, -1.454, -2.313], [-1.259, 5.088, -2.313], [-3.777, 0.727, -2.313], [-5.036, 2.907, -2.313], [-1.259, 0.727, -2.313], [-2.518, 2.907, -2.313], [-2.518, -1.454, -2.313], [-3.777, -0.727, -1.799], [-5.036, 1.454, -1.799], [-2.518, 1.454, -1.799], [-3.777, 3.634, -1.799], [-5.036, -2.907, -1.799], [-1.259, 3.634, -1.799], [-1.259, -0.727, -1.799], [-3.777, -0.727, -0.257], [-5.036, 1.454, -0.257], [-2.518, 1.454, -0.257], [-3.777, 3.634, -0.257], [-5.036, -2.907, -0.257], [-1.259, 3.634, -0.257], [-1.259, -0.727, -0.257], [-2.518, 0.0, 0.257], [-3.777, 2.18, 0.257], [-1.259, 2.18, 0.257], [-2.518, 4.361, 0.257], [-3.777, -2.18, 0.257], [-5.036, 0.0, 0.257], [-1.259, 6.541, 0.257], [-2.518, 0.0, 1.799], [-3.777, 2.18, 1.799], [-1.259, 2.18, 1.799], [-2.518, 4.361, 1.799], [-3.777, -2.18, 1.799], [-5.036, 0.0, 1.799], [-1.259, 6.541, 1.799], [-1.259, 0.727, 2.313], [-2.518, 2.907, 2.313], [-5.036, -1.454, 2.313], [-1.259, 5.088, 2.313], [-2.518, -1.454, 2.313], [-3.777, 0.727, 2.313], [-5.036, 2.907, 2.313], [-1.262, 0.731, 3.852], [-2.52, 2.908, 3.854], [-5.042, -1.451, 3.852], [-1.26, 5.084, 3.85], [-2.518, -1.455, 3.844], [-3.775, 0.734, 3.851], [-5.041, 2.911, 3.853], [-2.516, 1.459, 4.361], [-3.782, -0.728, 4.361], [-1.256, -0.729, 4.351], [-5.043, 1.452, 4.365], [-3.782, 3.635, 4.369], [-1.263, 3.637, 4.368], [-5.043, -2.903, 4.367], [-2.517, 1.46, 5.897], [-3.785, -0.722, 5.904], [-1.258, -0.726, 5.9], [-5.039, 1.448, 5.911], [-3.779, 3.641, 5.913], [-5.039, -2.904, 5.916], [-1.265, 3.635, 5.928], [-2.52, 0.005, 6.374], [-6.293, 2.188, 6.406], [-3.781, 2.182, 6.409], [-3.774, -2.174, 6.409], [-5.036, 0.004, 6.434], [-1.26, 2.18, 6.435], [-2.524, 4.364, 6.436], [-2.515, 0.002, 7.928], [-6.289, 2.182, 7.993], [-3.778, -2.184, 7.996], [-3.772, 2.188, 7.997], [-5.031, -0.005, 8.039], [-2.516, 4.366, 8.043], [-1.266, 2.185, 8.04], [-1.279, 0.712, 8.438], [-3.746, 0.719, 8.434], [-2.523, -1.423, 8.438], [-5.031, 2.905, 8.457], [-1.254, 5.096, 8.499], [-5.032, -1.465, 8.493], [-2.526, 2.91, 8.501], [-2.512, 0.008, 10.032], [-3.061, 2.373, 10.38], [-1.445, 5.83, 10.378], [-4.304, -1.642, 10.381], [-0.923, 1.387, 11.566], [-4.514, 0.692, 11.57], [-3.375, 4.474, 11.558], [-1.264, 3.638, 12.174], [-5.033, 2.912, 12.214], [-2.517, 0.001, 12.435], [-4.254, -1.482, 13.108], [-2.94, 2.233, 13.111], [-1.62, 5.795, 13.111], [-0.855, 1.439, 14.016], [-3.362, 4.383, 13.988], [-4.595, 0.719, 14.018], [-5.031, 2.91, 14.81], [-1.264, 3.634, 14.809], [-2.516, -0.005, 14.926], [-2.938, 2.178, 15.692], [-4.223, -1.46, 15.692], [-1.652, 5.816, 15.693], [-0.843, 1.446, 16.576], [-3.358, 4.361, 16.456], [-4.61, 0.721, 16.578], [-5.019, 2.918, 17.368], [-1.28, 3.636, 17.367], [-2.514, -0.027, 17.396], [-2.935, 2.123, 18.277], [-4.254, -1.438, 18.278], [-1.622, 5.838, 18.276]]}, "structure_relaxed_in_r2scan": {"lattice_angstrom": [[-1.259, 6.541, 0.0], [-5.035, -4.361, 0.0], [1.683, -1.43, 31.427]], "species": ["Al", "Al", "Al", "Ni", "Ni", "Ni", "Al", "Al", "Al", "Ni", "C", "C", "C", "C", "C", "C", "C", "C", "C", "C", "C", "C", "C", "C", "C", "C", "C", "C", "C", "C", "C", "C", "C", "C", "C", "C", "C", "C", "C", "C", "C", "C", "C", "C", "C", "C", "C", "C", "C", "C", "C", "C", "C", "C", "C", "C", "C", "C", "C", "C", "C", "C", "C", "C", "C", "C", "C", "C", "C", "C", "C", "C", "C", "C", "C", "C", "C", "C", "C", "C", "C", "C", "C", "C", "C", "C", "C", "C", "C", "C", "C", "C", "C", "C", "C", "C", "C", "C", "C", "C", "C", "C", "C", "C", "C", "C", "C", "C", "C", "C", "C", "C", "C", "C", "C", "C", "C", "C", "C", "C", "C", "C", "C", "C", "C", "C", "C", "C", "C", "C", "C", "C", "C", "C", "C", "C", "Ni", "Al", "Al", "Al", "Ni", "Ni", "Ni", "Al", "Al", "Al", "Ni", "Ni", "Ni", "Al", "Al", "Al", "Ni", "Ni", "Ni", "Al", "Al", "Al", "Ni", "Ni", "Ni", "Al", "Al", "Al", "Ni", "Ni", "Ni"], "cartesian_positions_angstrom": [[-3.786, -0.743, -12.445], [-2.538, 2.887, -12.157], [-6.305, 2.162, -12.214], [-5.392, -2.125, -11.575], [-4.174, 1.328, -11.556], [-1.794, -1.443, -11.542], [-4.633, 3.448, -10.418], [-1.963, 0.821, -10.397], [-1.006, 4.393, -10.397], [-3.767, -0.744, -10.026], [-5.022, 2.906, -8.508], [-1.255, 0.725, -8.504], [-1.264, 5.077, -8.506], [-2.51, 2.91, -8.412], [-5.014, -1.443, -8.442], [-2.534, -1.45, -8.436], [-3.764, 0.704, -8.429], [-5.028, -2.907, -8.044], [-5.034, 1.446, -8.046], [-1.261, -0.731, -8.033], [-3.766, 3.632, -8.0], [-2.509, 1.46, -8.0], [-1.253, 3.626, -7.995], [-3.772, -0.732, -7.924], [-5.04, -2.9, -6.443], [-5.041, 1.459, -6.442], [-1.263, -0.734, -6.432], [-3.78, 3.629, -6.414], [-2.525, 1.454, -6.413], [-1.258, 3.631, -6.411], [-3.78, -0.728, -6.375], [-0.005, 0.006, -5.942], [-2.522, 4.354, -5.917], [-1.264, 2.177, -5.921], [-3.779, -2.186, -5.908], [-3.782, 2.175, -5.92], [-5.038, 0.009, -5.908], [-2.517, -0.001, -5.906], [-6.302, 2.179, -4.381], [-3.783, -2.182, -4.362], [-2.522, 4.366, -4.369], [-5.041, 0.002, -4.363], [-1.262, 2.179, -4.37], [-3.787, 2.173, -4.37], [-2.522, 0.0, -4.36], [-5.041, -1.455, -3.853], [-1.263, 5.088, -3.857], [-3.783, 0.725, -3.85], [-5.043, 2.905, -3.858], [-1.263, 0.726, -3.855], [-2.527, 2.908, -3.864], [-2.52, -1.456, -3.853], [-5.036, -1.454, -2.313], [-1.259, 5.088, -2.313], [-3.777, 0.727, -2.313], [-5.036, 2.907, -2.313], [-1.259, 0.727, -2.313], [-2.518, 2.907, -2.313], [-2.518, -1.454, -2.313], [-3.777, -0.727, -1.799], [-5.036, 1.454, -1.799], [-2.518, 1.454, -1.799], [-3.777, 3.634, -1.799], [-5.036, -2.907, -1.799], [-1.259, 3.634, -1.799], [-1.259, -0.727, -1.799], [-3.777, -0.727, -0.257], [-5.036, 1.454, -0.257], [-2.518, 1.454, -0.257], [-3.777, 3.634, -0.257], [-5.036, -2.907, -0.257], [-1.259, 3.634, -0.257], [-1.259, -0.727, -0.257], [-2.518, 0.0, 0.257], [-3.777, 2.18, 0.257], [-1.259, 2.18, 0.257], [-2.518, 4.361, 0.257], [-3.777, -2.18, 0.257], [-5.036, 0.0, 0.257], [-1.259, 6.541, 0.257], [-2.518, 0.0, 1.799], [-3.777, 2.18, 1.799], [-1.259, 2.18, 1.799], [-2.518, 4.361, 1.799], [-3.777, -2.18, 1.799], [-5.036, 0.0, 1.799], [-1.259, 6.541, 1.799], [-1.259, 0.727, 2.313], [-2.518, 2.907, 2.313], [-5.036, -1.454, 2.313], [-1.259, 5.088, 2.313], [-2.518, -1.454, 2.313], [-3.777, 0.727, 2.313], [-5.036, 2.907, 2.313], [-1.258, 0.73, 3.853], [-2.519, 2.912, 3.855], [-5.037, -1.458, 3.858], [-1.259, 5.083, 3.856], [-2.519, -1.453, 3.854], [-3.78, 0.723, 3.855], [-5.034, 2.904, 3.859], [-2.519, 1.458, 4.36], [-3.782, -0.731, 4.363], [-1.256, -0.728, 4.36], [-5.037, 1.449, 4.373], [-3.775, 3.636, 4.373], [-1.258, 3.63, 4.374], [-5.034, -2.91, 4.372], [-2.52, 1.462, 5.907], [-3.777, -0.723, 5.906], [-1.258, -0.731, 5.903], [-5.03, 1.45, 5.922], [-3.77, 3.636, 5.925], [-5.036, -2.907, 5.923], [-1.262, 3.63, 5.935], [-2.513, 0.004, 6.369], [-6.294, 2.177, 6.408], [-3.778, 2.181, 6.421], [-3.772, -2.179, 6.412], [-5.037, -0.003, 6.438], [-1.259, 2.175, 6.441], [-2.514, 4.366, 6.443], [-2.512, 0.002, 7.918], [-6.292, 2.183, 7.992], [-3.777, -2.186, 7.998], [-3.782, 2.179, 8.004], [-5.035, -0.002, 8.042], [-2.517, 4.367, 8.047], [-1.265, 2.18, 8.044], [-1.271, 0.714, 8.438], [-3.755, 0.715, 8.432], [-2.525, -1.431, 8.43], [-5.039, 2.906, 8.408], [-1.254, 5.097, 8.507], [-5.033, -1.462, 8.507], [-2.529, 2.909, 8.509], [-2.524, 0.01, 10.022], [-2.926, 2.359, 10.412], [-1.51, 5.776, 10.396], [-4.324, -1.564, 10.395], [-0.902, 1.389, 11.569], [-4.497, 0.706, 11.538], [-3.377, 4.478, 11.552], [-1.246, 3.642, 12.208], [-5.014, 2.918, 12.156], [-2.506, 0.006, 12.441], [-4.236, -1.482, 13.095], [-2.929, 2.234, 13.081], [-1.592, 5.809, 13.049], [-0.851, 1.438, 14.029], [-3.347, 4.398, 13.992], [-4.588, 0.728, 14.016], [-5.008, 2.917, 14.781], [-1.254, 3.648, 14.788], [-2.53, 0.002, 14.947], [-2.934, 2.187, 15.71], [-4.226, -1.465, 15.719], [-1.642, 5.838, 15.702], [-0.861, 1.455, 16.639], [-3.338, 4.371, 16.475], [-4.614, 0.725, 16.633], [-5.018, 2.935, 17.391], [-1.28, 3.645, 17.406], [-2.521, -0.025, 17.43], [-2.94, 2.141, 18.338], [-4.276, -1.436, 18.37], [-1.633, 5.856, 18.328]]}}, {"contact_face": "(111)", "contact_strains_percent": [-5.0, -5.0], "area_angstrom2": 38.4, "formula": "C155Al21Ni20", "electron_barrier_eV": 4.32, "hole_barrier_eV": 0.97, "interface_energy_J_per_m2": 3.92, "rough_electron_barriers_at_the_semiconductors_upper_and_lower_faces_from_the_field_in_its_middle_eV": [4.45, 4.2], "k_mesh": [6, 6, 1], "largest_force_eV_per_angstrom": 0.221, "relaxation_settled": true, "thickest_mixed_layer_angstrom": 0.0, "contact_atoms": 41, "contact_atoms_over_3.6_angstrom_from_the_semiconductors": 22, "structure_from_the_learned_potential": {"lattice_angstrom": [[-1.259, 6.541, 0.0], [-5.035, -4.361, 0.0], [2.087, 3.157, 35.641]], "species": ["Ni", "Ni", "Ni", "Al", "Al", "Al", "Ni", "Ni", "Al", "Al", "Al", "Ni", "C", "C", "C", "C", "C", "C", "C", "C", "C", "C", "C", "C", "C", "C", "C", "C", "C", "C", "C", "C", "C", "C", "C", "C", "C", "C", "C", "C", "C", "C", "C", "C", "C", "C", "C", "C", "C", "C", "C", "C", "C", "C", "C", "C", "C", "C", "C", "C", "C", "C", "C", "C", "C", "C", "C", "C", "C", "C", "C", "C", "C", "C", "C", "C", "C", "C", "C", "C", "C", "C", "C", "C", "C", "C", "C", "C", "C", "C", "C", "C", "C", "C", "C", "C", "C", "C", "C", "C", "C", "C", "C", "C", "C", "C", "C", "C", "C", "C", "C", "C", "C", "C", "C", "C", "C", "C", "C", "C", "C", "C", "C", "C", "C", "C", "C", "C", "C", "C", "C", "C", "C", "C", "C", "C", "C", "C", "C", "C", "C", "C", "C", "C", "C", "C", "C", "C", "C", "C", "C", "C", "C", "C", "C", "C", "C", "C", "C", "C", "C", "C", "C", "C", "C", "C", "C", "Ni", "Al", "Al", "Ni", "Al", "Ni", "Ni", "Ni", "Al", "Al", "Al", "Ni", "Ni", "Ni", "Al", "Al", "Al", "Ni", "Ni", "Ni", "Al", "Al", "Al", "Ni", "Ni", "Ni", "Al", "Al", "Al"], "cartesian_positions_angstrom": [[-4.54, 2.234, -15.051], [-0.824, 2.803, -15.053], [-2.188, -0.7, -15.05], [-0.34, 0.437, -13.97], [-2.734, 3.832, -13.977], [-4.479, 0.067, -13.973], [-2.516, 1.445, -13.751], [-3.776, -2.187, -13.416], [-4.389, 2.259, -12.429], [-2.286, -0.589, -12.424], [-0.878, 2.666, -12.427], [-1.258, 5.086, -12.089], [-3.778, 2.193, -10.537], [-2.525, -0.002, -10.537], [-1.247, 2.18, -10.532], [-3.768, -2.179, -10.543], [-2.492, 4.385, -10.498], [-5.063, 0.015, -10.499], [-6.291, 2.146, -10.5], [-3.78, 0.734, -10.076], [-1.259, 0.721, -10.076], [-2.51, 2.911, -10.076], [-2.516, -1.446, -10.057], [-5.036, 2.908, -10.064], [-5.027, -1.453, -10.062], [-1.257, 5.088, -9.983], [-3.785, 0.73, -8.478], [-1.255, 0.732, -8.478], [-2.508, 2.912, -8.48], [-2.52, -1.462, -8.463], [-5.034, 2.917, -8.47], [-5.027, -1.454, -8.468], [-1.26, 5.086, -8.424], [-2.52, 1.455, -7.976], [-3.77, 3.631, -7.962], [-3.776, -0.723, -7.964], [-5.037, 1.462, -7.956], [-5.031, -2.908, -7.963], [-1.263, -0.72, -7.962], [-1.253, 3.63, -7.95], [-2.519, 1.455, -6.424], [-5.031, 1.454, -6.411], [-3.776, 3.632, -6.415], [-3.774, -0.728, -6.416], [-1.266, -0.726, -6.418], [-5.035, -2.91, -6.416], [-1.257, 3.629, -6.407], [-2.518, 0.004, -5.906], [-3.776, -2.182, -5.903], [-3.774, 2.181, -5.903], [-1.26, 2.174, -5.906], [-0.003, -0.004, -5.909], [-5.032, -0.002, -5.903], [-2.518, 4.361, -5.905], [-2.525, 0.002, -4.364], [-3.773, -2.18, -4.362], [-1.253, 2.177, -4.364], [-3.779, 2.182, -4.36], [-5.036, -4.361, -4.367], [-2.52, 4.356, -4.362], [-5.04, -0.003, -4.362], [-5.032, -1.456, -3.85], [-1.263, 5.089, -3.852], [-3.783, 0.728, -3.851], [-5.04, 2.907, -3.852], [-1.261, 0.723, -3.854], [-2.513, 2.901, -3.853], [-2.516, -1.45, -3.851], [-5.036, -1.454, -2.313], [-1.259, 5.088, -2.313], [-3.777, 0.727, -2.313], [-5.036, 2.907, -2.313], [-1.259, 0.727, -2.313], [-2.518, 2.907, -2.313], [-2.518, -1.454, -2.313], [-3.777, -0.727, -1.799], [-5.036, 1.454, -1.799], [-2.518, 1.454, -1.799], [-3.777, 3.634, -1.799], [-5.036, -2.907, -1.799], [-1.259, 3.634, -1.799], [-1.259, -0.727, -1.799], [-3.777, -0.727, -0.257], [-5.036, 1.454, -0.257], [-2.518, 1.454, -0.257], [-3.777, 3.634, -0.257], [-5.036, -2.907, -0.257], [-1.259, 3.634, -0.257], [-1.259, -0.727, -0.257], [-2.518, 0.0, 0.257], [-3.777, 2.18, 0.257], [-1.259, 2.18, 0.257], [-2.518, 4.361, 0.257], [-3.777, -2.18, 0.257], [-5.036, 0.0, 0.257], [-1.259, 6.541, 0.257], [-2.518, 0.0, 1.799], [-3.777, 2.18, 1.799], [-1.259, 2.18, 1.799], [-2.518, 4.361, 1.799], [-3.777, -2.18, 1.799], [-5.036, 0.0, 1.799], [-1.259, 6.541, 1.799], [-1.259, 0.727, 2.313], [-2.518, 2.907, 2.313], [-5.036, -1.454, 2.313], [-1.259, 5.088, 2.313], [-2.518, -1.454, 2.313], [-3.777, 0.727, 2.313], [-5.036, 2.907, 2.313], [-1.258, 0.728, 3.854], [-2.519, 2.909, 3.851], [-5.034, -1.452, 3.852], [-1.257, 5.092, 3.848], [-2.516, -1.455, 3.852], [-3.776, 0.728, 3.853], [-5.035, 2.911, 3.854], [-1.256, -0.728, 4.366], [-3.774, -0.727, 4.367], [-2.519, 1.456, 4.367], [-1.26, 3.638, 4.363], [-5.036, -2.904, 4.369], [-3.775, 3.634, 4.37], [-5.036, 1.456, 4.365], [-1.254, 3.634, 5.905], [-3.768, -0.729, 5.91], [-1.251, -0.727, 5.909], [-2.511, 1.456, 5.911], [-5.033, -2.907, 5.909], [-3.766, 3.634, 5.909], [-5.028, 1.457, 5.906], [-5.03, 0.003, 6.411], [-1.254, 2.183, 6.418], [-2.51, 4.359, 6.42], [-3.77, -2.19, 6.413], [-2.51, 0.001, 6.418], [-3.771, 2.185, 6.422], [-6.287, 2.185, 6.421], [-5.031, 0.006, 7.948], [-3.766, -2.188, 7.957], [-2.513, 0.002, 7.957], [-1.26, 2.184, 7.962], [-2.511, 4.36, 7.964], [0.003, 0.001, 7.969], [-3.776, 2.189, 7.974], [-5.026, -1.451, 8.446], [-2.51, -1.454, 8.461], [-1.252, 5.089, 8.46], [-3.77, 0.73, 8.46], [-1.262, 0.731, 8.472], [-5.038, 2.903, 8.486], [-2.512, 2.913, 8.488], [-5.017, -1.461, 9.983], [-2.495, -1.461, 10.008], [-3.765, 0.721, 10.012], [-1.255, 5.087, 10.031], [-1.269, 0.729, 10.062], [-5.042, 2.901, 10.099], [-2.516, 2.912, 10.109], [-3.742, -0.742, 10.506], [-1.212, 3.647, 10.504], [-1.256, -0.728, 10.52], [-5.055, -2.892, 10.521], [-5.028, 1.408, 10.528], [-3.782, 3.648, 10.56], [-2.537, 1.453, 10.556], [-3.802, -0.883, 12.011], [-5.462, 0.18, 12.335], [-3.451, 1.628, 12.445], [-5.408, -2.268, 12.476], [-4.24, 3.952, 12.514], [-1.309, -0.92, 12.553], [-3.378, -0.474, 13.796], [-2.144, 3.211, 13.818], [-5.835, 2.389, 13.848], [-1.675, 0.984, 14.583], [-5.48, 0.231, 14.688], [-4.212, 3.875, 14.803], [-2.54, 5.364, 15.52], [-5.072, -1.949, 15.512], [-3.759, 1.66, 15.496], [-5.872, 2.425, 16.372], [-3.373, -0.496, 16.383], [-2.124, 3.154, 16.367], [-4.207, 3.878, 17.285], [-1.69, 0.967, 17.166], [-5.47, 0.239, 17.171], [-2.519, 5.347, 18.056], [-5.068, -1.936, 18.053], [-3.781, 1.675, 18.049], [-5.873, 2.458, 18.953], [-3.345, -0.513, 18.968], [-2.148, 3.14, 18.955], [-4.207, 3.876, 19.777], [-1.688, 0.969, 19.762], [-5.469, 0.242, 19.61]]}, "structure_relaxed_in_r2scan": {"lattice_angstrom": [[-1.259, 6.541, 0.0], [-5.035, -4.361, 0.0], [2.093, 3.135, 35.64]], "species": ["Ni", "Ni", "Ni", "Al", "Al", "Al", "Ni", "Ni", "Al", "Al", "Al", "Ni", "C", "C", "C", "C", "C", "C", "C", "C", "C", "C", "C", "C", "C", "C", "C", "C", "C", "C", "C", "C", "C", "C", "C", "C", "C", "C", "C", "C", "C", "C", "C", "C", "C", "C", "C", "C", "C", "C", "C", "C", "C", "C", "C", "C", "C", "C", "C", "C", "C", "C", "C", "C", "C", "C", "C", "C", "C", "C", "C", "C", "C", "C", "C", "C", "C", "C", "C", "C", "C", "C", "C", "C", "C", "C", "C", "C", "C", "C", "C", "C", "C", "C", "C", "C", "C", "C", "C", "C", "C", "C", "C", "C", "C", "C", "C", "C", "C", "C", "C", "C", "C", "C", "C", "C", "C", "C", "C", "C", "C", "C", "C", "C", "C", "C", "C", "C", "C", "C", "C", "C", "C", "C", "C", "C", "C", "C", "C", "C", "C", "C", "C", "C", "C", "C", "C", "C", "C", "C", "C", "C", "C", "C", "C", "C", "C", "C", "C", "C", "C", "C", "C", "C", "C", "C", "C", "Ni", "Al", "Al", "Ni", "Al", "Ni", "Ni", "Ni", "Al", "Al", "Al", "Ni", "Ni", "Ni", "Al", "Al", "Al", "Ni", "Ni", "Ni", "Al", "Al", "Al", "Ni", "Ni", "Ni", "Al", "Al", "Al"], "cartesian_positions_angstrom": [[-4.531, 2.246, -15.012], [-0.799, 2.782, -15.002], [-2.207, -0.705, -15.01], [-0.365, 0.454, -13.978], [-2.734, 3.803, -13.982], [-4.462, 0.076, -13.956], [-2.525, 1.44, -13.641], [-3.773, -2.186, -13.514], [-4.469, 2.32, -12.407], [-2.283, -0.689, -12.401], [-0.796, 2.696, -12.415], [-1.252, 5.08, -12.152], [-3.775, 2.189, -10.542], [-2.529, -0.001, -10.542], [-1.251, 2.176, -10.543], [-3.774, -2.179, -10.477], [-2.494, 4.382, -10.505], [-5.073, 0.012, -10.497], [-6.286, 2.152, -10.502], [-3.787, 0.73, -10.093], [-1.26, 0.72, -10.092], [-2.512, 2.909, -10.092], [-2.515, -1.454, -10.049], [-5.038, 2.91, -10.052], [-5.032, -1.45, -10.054], [-1.263, 5.092, -9.971], [-3.778, 0.724, -8.492], [-1.255, 0.725, -8.495], [-2.515, 2.91, -8.494], [-2.519, -1.459, -8.468], [-5.04, 2.909, -8.469], [-5.031, -1.452, -8.469], [-1.26, 5.089, -8.432], [-2.516, 1.453, -7.991], [-3.774, 3.631, -7.972], [-3.775, -0.727, -7.969], [-5.03, 1.453, -7.963], [-5.036, -2.907, -7.97], [-1.262, -0.724, -7.962], [-1.259, 3.632, -7.962], [-2.518, 1.45, -6.43], [-5.029, 1.452, -6.419], [-3.777, 3.632, -6.423], [-3.774, -0.726, -6.42], [-1.259, -0.724, -6.419], [-5.037, -2.911, -6.42], [-1.265, 3.63, -6.417], [-2.515, -0.001, -5.909], [-3.777, -2.182, -5.912], [-3.773, 2.18, -5.912], [-1.26, 2.178, -5.914], [0.005, -0.003, -5.908], [-5.037, -0.005, -5.913], [-2.522, 4.362, -5.908], [-2.521, 0.001, -4.366], [-3.78, -2.18, -4.368], [-1.262, 2.176, -4.372], [-3.774, 2.177, -4.369], [-5.033, -4.36, -4.366], [-2.518, 4.359, -4.366], [-5.039, -0.002, -4.371], [-5.04, -1.455, -3.856], [-1.259, 5.088, -3.855], [-3.781, 0.724, -3.854], [-5.031, 2.907, -3.856], [-1.259, 0.724, -3.854], [-2.517, 2.905, -3.854], [-2.519, -1.455, -3.856], [-5.036, -1.454, -2.313], [-1.259, 5.088, -2.313], [-3.777, 0.727, -2.313], [-5.036, 2.907, -2.313], [-1.259, 0.727, -2.313], [-2.518, 2.907, -2.313], [-2.518, -1.454, -2.313], [-3.777, -0.727, -1.799], [-5.036, 1.454, -1.799], [-2.518, 1.454, -1.799], [-3.777, 3.634, -1.799], [-5.036, -2.907, -1.799], [-1.259, 3.634, -1.799], [-1.259, -0.727, -1.799], [-3.777, -0.727, -0.257], [-5.036, 1.454, -0.257], [-2.518, 1.454, -0.257], [-3.777, 3.634, -0.257], [-5.036, -2.907, -0.257], [-1.259, 3.634, -0.257], [-1.259, -0.727, -0.257], [-2.518, 0.0, 0.257], [-3.777, 2.18, 0.257], [-1.259, 2.18, 0.257], [-2.518, 4.361, 0.257], [-3.777, -2.18, 0.257], [-5.036, 0.0, 0.257], [-1.259, 6.541, 0.257], [-2.518, 0.0, 1.799], [-3.777, 2.18, 1.799], [-1.259, 2.18, 1.799], [-2.518, 4.361, 1.799], [-3.777, -2.18, 1.799], [-5.036, 0.0, 1.799], [-1.259, 6.541, 1.799], [-1.259, 0.727, 2.313], [-2.518, 2.907, 2.313], [-5.036, -1.454, 2.313], [-1.259, 5.088, 2.313], [-2.518, -1.454, 2.313], [-3.777, 0.727, 2.313], [-5.036, 2.907, 2.313], [-1.259, 0.724, 3.855], [-2.519, 2.904, 3.854], [-5.038, -1.455, 3.855], [-1.261, 5.086, 3.856], [-2.518, -1.455, 3.855], [-3.778, 0.725, 3.856], [-5.036, 2.907, 3.855], [-1.259, -0.729, 4.372], [-3.778, -0.73, 4.367], [-2.518, 1.45, 4.367], [-1.261, 3.631, 4.368], [-5.037, -2.909, 4.368], [-3.776, 3.632, 4.368], [-5.037, 1.454, 4.367], [-1.259, 3.63, 5.91], [-3.778, -0.732, 5.909], [-1.26, -0.73, 5.914], [-2.52, 1.449, 5.91], [-5.038, -2.909, 5.912], [-3.775, 3.627, 5.91], [-5.036, 1.454, 5.911], [-5.036, -0.001, 6.414], [-1.264, 2.176, 6.422], [-2.516, 4.355, 6.42], [-3.775, -2.189, 6.419], [-2.52, -0.004, 6.42], [-3.775, 2.178, 6.429], [-6.296, 2.18, 6.422], [-5.036, -0.001, 7.953], [-3.774, -2.19, 7.965], [-2.518, -0.001, 7.961], [-1.262, 2.18, 7.972], [-2.516, 4.36, 7.967], [-0.007, -0.0, 7.975], [-3.776, 2.181, 7.984], [-5.032, -1.457, 8.458], [-2.514, -1.458, 8.463], [-1.259, 5.088, 8.461], [-3.778, 0.722, 8.464], [-1.268, 0.728, 8.483], [-5.042, 2.896, 8.49], [-2.513, 2.913, 8.494], [-5.028, -1.457, 9.996], [-2.498, -1.455, 10.004], [-3.771, 0.729, 10.007], [-1.258, 5.094, 10.037], [-1.271, 0.733, 10.073], [-5.042, 2.904, 10.102], [-2.514, 2.92, 10.112], [-3.745, -0.732, 10.501], [-1.224, 3.654, 10.51], [-1.26, -0.722, 10.525], [-5.057, -2.897, 10.526], [-5.028, 1.42, 10.519], [-3.784, 3.654, 10.543], [-2.535, 1.457, 10.549], [-3.788, -0.872, 11.997], [-5.485, 0.151, 12.322], [-3.47, 1.601, 12.418], [-5.39, -2.271, 12.48], [-4.257, 3.931, 12.488], [-1.314, -0.967, 12.577], [-3.409, -0.511, 13.804], [-2.157, 3.206, 13.788], [-5.815, 2.358, 13.841], [-1.693, 0.971, 14.541], [-5.496, 0.214, 14.696], [-4.216, 3.846, 14.799], [-2.544, 5.368, 15.397], [-5.093, -1.974, 15.4], [-3.756, 1.634, 15.42], [-5.861, 2.41, 16.367], [-3.388, -0.545, 16.372], [-2.126, 3.153, 16.346], [-4.2, 3.844, 17.348], [-1.709, 0.946, 17.088], [-5.467, 0.22, 17.206], [-2.514, 5.344, 18.04], [-5.083, -1.973, 18.035], [-3.763, 1.642, 18.049], [-5.846, 2.42, 18.967], [-3.36, -0.558, 18.979], [-2.142, 3.148, 18.978], [-4.202, 3.846, 19.806], [-1.681, 0.944, 19.706], [-5.457, 0.221, 19.675]]}}], "notes_on_the_results": {"notes": ["the search could add or remove atoms at the chemical potentials given, as if from a reservoir, and the interface energy includes what that gained; had the two crystals been their only source, with pure elements left over, the same cells would give 4.02 J/m², or less if those elements reacted in turn"]}, "run_times": ["structure search with the learned potential PET-MAD, 3 runs (167 to 235 atoms): 925 to 1,355 s each on 16 vCPUs (AMD EPYC).", "r²SCAN relaxation in our DFT code, 2 runs (167 to 196 atoms): 133 to 653 s each on 16 vCPUs (AMD EPYC).", "r²SCAN single point in our DFT code (167 atoms): 520 s on 16 vCPUs (AMD EPYC).", "r²SCAN single point in our DFT code (196 atoms): 644 s on 16 vCPUs (AMD EPYC)."]}